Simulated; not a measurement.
{"formula": "Ba4Ge2Bi5", "space_group": "P2/m", "property": "electric field gradients and quadrupole couplings", "method": {"name": "r²SCAN+rVV10", "program": "dft", "known_error": "In our tests on 74 crystals, 83 quadrupole couplings of various elements lay typically 10% from the measured ones, and within 25% four times in five, though small ones can be far off."}, "notes": ["The gradients are for atoms at rest. Vzz is the tensor's principal value of largest size. A coupling is the size of eQVzz/h, for the isotope's tabulated quadrupole moment Q (Stone, IAEA, INDC(NDS)-0833, 2021, and for Bi arXiv:2503.19488). A site's number counts its element's sites in the structure's order. The gradients are calculated with harder PAW data than usual, which can change the gradients at elements other than Bi by about a tenth.", "Spin–orbit coupling is left out, which can move the gradients at and beside Bi. In our tests it moved some heavy elements' by next to nothing, and Bi's in Bi₂Se₃ by over half."], "caution": "Some of these results are doubtful; see the notes after them.", "values": {"sites": {"Ba1": {"Vzz_1e21_V_per_m2": 1.39, "asymmetry": 0.96, "isotope": "137Ba", "quadrupole_coupling_size_MHz": 7.95, "highest_NQR_line_MHz": 4.55}, "Ba2": {"Vzz_1e21_V_per_m2": 3.07, "asymmetry": 0.06, "isotope": "137Ba", "quadrupole_coupling_size_MHz": 17.5, "highest_NQR_line_MHz": 8.76}, "Ge": {"Vzz_1e21_V_per_m2": -10.8, "asymmetry": 0.47, "isotope": "73Ge", "quadrupole_coupling_size_MHz": 51.0, "highest_NQR_line_MHz": 8.34}, "Bi1": {"Vzz_1e21_V_per_m2": -102, "asymmetry": 0.8, "Vzz_axis": "along b", "isotope": "209Bi", "quadrupole_coupling_size_MHz": 1043, "highest_NQR_line_MHz": 164}, "Bi2": {"Vzz_1e21_V_per_m2": -78.9, "asymmetry": 0.18, "Vzz_axis": "along b", "isotope": "209Bi", "quadrupole_coupling_size_MHz": 805, "highest_NQR_line_MHz": 134}, "Bi3": {"Vzz_1e21_V_per_m2": -91.5, "asymmetry": 0.16, "Vzz_axis": "along b", "isotope": "209Bi", "quadrupole_coupling_size_MHz": 934, "highest_NQR_line_MHz": 155}}}, "structure": {"cell": {"a": 8.042, "b": 5.051, "c": 9.662, "beta": 95.95}, "sites": [["Ba", "2m", 0.2597, 0, 0.5971], ["Ba", "2m", 0.2813, 0, 0.134], ["Ge", "2n", 0.4282, 0.5, 0.3785], ["Bi", "1b", 0, 0.5, 0], ["Bi", "2n", 0.0706, 0.5, 0.3431], ["Bi", "2n", 0.3642, 0.5, 0.8699]], "relaxed_in": "r²SCAN+rVV10", "starting_structure": "a calculated one from the Alexandria database"}, "ground_state": {"method": "r²SCAN+rVV10", "program": "dft", "energy_above_hull_meV_per_atom": 56, "magnetic_order": "none"}, "notes_on_the_results": {"notes": ["By Löwdin's projections, Bi1's p orbital along the axis of Vzz holds 1.42 electrons, and the two across it 0.97 each on average; Bi2's p orbital along the axis of Vzz holds 1.38 electrons, and the two across it 1.00 each on average; Bi3's p orbital along the axis of Vzz holds 1.40 electrons, and the two across it 0.98 each on average. These counts move charge from anions to cations, so they compare only between sites with like neighbours, and to about 0.03 electron. In our tests such counts followed large changes of a gradient, but not always those of about 10%.", "At Ba1, Ba2 and Ge, a coarser mesh of k-points may change the gradient by up to a quarter, or by 0.04 × 10²¹ V/m² where it is small.", "Where the asymmetry is near 1, Vzz's sign and axis say little."]}, "run_times": {"this_property": ["r²SCAN+rVV10 single point with electric field gradients, 2 runs (11 atoms, 800 eV cutoff): 54 s (240 k-points) and 84 s (480 k-points) on 16 vCPUs (AMD EPYC).", "r²SCAN+rVV10 single point (11 atoms, 240 k-points): 26 s on 16 vCPUs (AMD EPYC).", "Together these used 44 vCPU-minutes."]}}